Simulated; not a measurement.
{"series": "Crystals of Pd and Si", "what_changes": "the composition, and with it the structure", "about": "These values are gathered from the members' own records, and the series may have further members that aren't given here. A pair of members is compared in the methods that have both. The methods disagree on it if two put it in opposite orders, each by more than any stated margin, and it's otherwise too close to tell if one is within that margin. Signs are counted likewise. A percentage is null where the mean size is within the margin. Agreement between methods doesn't show that they're right.", "quantities": [{"quantity": "the static energy of formation from the elements, in eV an atom", "methods_and_checks": ["Plane-wave PAW DFT, with no Hubbard U or spin–orbit coupling. rev-vdW-DF2 made the structures, and the other functionals are single points on those. Each energy had a search for lower electronic states, and is extrapolated to no smearing. optB88-vdW is close kin to rev-vdW-DF2, so their agreement shows little, and RPBE has no dispersion, which leaves layered and molecular crystals strained or unbound. Against 26 measured enthalpies of formation of silicides and aluminides, the mean absolute error was 0.032 eV an atom (5.9% of the mean size) in rev-vdW-DF2, 0.046 (8.6%) in r²SCAN+rVV10, 0.049 (9.1%) in optB88-vdW and 0.026 (4.8%) in RPBE. In rev-vdW-DF2, 226 differences between them of over 0.1 eV an atom (0.29 on average) were 15% off, and 100% had the right sign. So rev-vdW-DF2 met our pass mark (0.07 eV an atom and 15%, with differences under 50% off and 85% right in sign). Other solids weren't checked."], "members": [{"member": "Pd9Si2 in Pnma (62)", "rev-vdW-DF2": -0.435, "r²SCAN+rVV10": -0.452, "optB88-vdW": -0.403, "RPBE": -0.442}, {"member": "Pd3Si in Pnma (62)", "rev-vdW-DF2": -0.585, "r²SCAN+rVV10": -0.609, "optB88-vdW": -0.545, "RPBE": -0.593}, {"member": "Pd2Si in P-62m (189)", "rev-vdW-DF2": -0.669, "r²SCAN+rVV10": -0.692, "optB88-vdW": -0.605, "RPBE": -0.665}, {"member": "PdSi in Pnma (62)", "rev-vdW-DF2": -0.518, "r²SCAN+rVV10": -0.516, "optB88-vdW": -0.448, "RPBE": -0.506}], "agreement": {"margin": 0.01, "all methods": {"on_each_member's_sign": {"agree": 4, "disagree": 0}, "on_each_pair's_order": {"agree": 6, "disagree": 0}}, "r²SCAN+rVV10 against rev-vdW-DF2": {"on_each_member's_sign": {"agree": 4, "disagree": 0}, "on_each_pair's_order": {"agree": 6, "disagree": 0}, "mean_difference": -0.0155, "mean_absolute_difference_as_percent_of_the_mean_size": 3.0, "mean_absolute_difference_in_changes_between_members_as_percent_of_their_mean_size": 10.9}, "optB88-vdW against rev-vdW-DF2": {"on_each_member's_sign": {"agree": 4, "disagree": 0}, "on_each_pair's_order": {"agree": 6, "disagree": 0}, "mean_difference": 0.0515, "mean_absolute_difference_as_percent_of_the_mean_size": 9.3, "mean_absolute_difference_in_changes_between_members_as_percent_of_their_mean_size": 17.9}, "RPBE against rev-vdW-DF2": {"on_each_member's_sign": {"agree": 4, "disagree": 0}, "on_each_pair's_order": {"agree": 6, "disagree": 0}, "mean_difference": 0.00025, "mean_absolute_difference_as_percent_of_the_mean_size": 1.4, "mean_absolute_difference_in_changes_between_members_as_percent_of_their_mean_size": 9.2}}}]}